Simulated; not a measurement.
{"material": "amorphous SiO₂/largely crystalline HfO₂ with an oxide layer of 50% B and 50% Ca", "family": "dipole layers between amorphous silica and largely crystalline hafnia", "design": {"dopant": "Ca", "codopant": "B", "share": 50}, "added_cations_1e14_per_cm2": {"B": 3.63, "Ca": 3.63}, "method": "Learned potentials made this structure. NEP89 quenched the two films, and PET-MAD relaxed them, and then, with every mass set to 25 u, melted the middle of the stack at 5000 K, held it at 3200 K for 4.5 ps, cooled it to 1400 K in 9 ps and then to 100 K, and relaxed it. r²SCAN at 500 eV (PAW, Γ point, dipole correction) then relaxed it for up to 12 steps, towards 0.12 eV/Å. Atoms tagged 0 stayed where the potentials put them, and those tagged 2 moved as one body. The undoped stacks' and crystalline oxides' values were calculated beforehand in the DFT code, with the same PAW files. A threshold shift is the vacuum step of a blank, which is the same stack with a layer of HfO₂, less this stack's.", "check_against_measurements": "This method missed its check: for six elements, differences between mean shifts were 0.32 V off, where 0.25 was allowed and predicting no change gives 0.44. That supports a large change's direction, and not its size. The other quantities are unchecked. No measured shift was compared for B. No measured shift was compared for Ca.", "limits": "There is no silicon channel, gate metal or fixed charge, and the layer was put at the interface by hand. The potentials have no explicit long-range electrostatics. PET-MAD's energies favour large dipoles more than r²SCAN's do, so it probably exaggerates differences between layers. The slab's free faces can set its gap. The melt's height is fixed by an assumed volume for each oxide, which the added thickness mostly repeats.", "note": "This is one small glass. Its step scatters from glass to glass by 0.6 to 1.2 V, depending on the layer, so only the mean of many is a prediction. A state's shares are as the DFT code divides it among the atoms, and another division would give other shares.", "zero_of_the_shifts": "The blank only adds HfO₂ to HfO₂, which should shift nothing, yet its vacuum step lies 0.26 ± 0.05 V from that of the stack with no layer, for an unknown cause. So the zero of these shifts is unsure by about that much, and those from the blank were mostly more negative than the measured ones.", "threshold_shift_of_all_cells_V": {"mean": -0.657, "standard_error": 0.076, "cells": 128, "mean_from_the_stack_with_no_layer": -0.392}, "r2SCAN": {"vacuum_step_hafnia_less_silica_eV": -0.696, "slab_gap_eV": 3.464, "highest_filled_state_shares": {"Si": 0.0, "O": 0.94, "Hf": 0.06, "Ca": 0.0, "B": 0.0}, "lowest_empty_state_shares": {"Si": 0.0, "O": 0.4, "Hf": 0.6, "Ca": 0.0, "B": 0.01}, "threshold_shift_V": -0.465, "largest_force_left_eV_per_angstrom": 0.096, "dopants": {"B": {"effective_coordination_number": 2.93, "oxygen_bond_angstrom": 1.378, "share_of_its_oxygens_on_Si": 0.08, "share_of_its_oxygens_on_Hf": 0.83}, "Ca": {"effective_coordination_number": 4.37, "oxygen_bond_angstrom": 2.327, "share_of_its_oxygens_on_Si": 0.47, "share_of_its_oxygens_on_Hf": 0.67}}, "Si_O_Si_bridges": 42, "oxygens_on_one_Si": 12, "O_O_bonds": 0}, "structure_from_the_learned_potentials": {"cell_angstrom": [10.5, 10.5, 29.0], "elements": "Si Si O O Si O Si O Si Si O O O O O O Si O O Si O O Si O O O O O Si O O O O Si O O Si Si O O Si O Si Si O O Si Si O O O O O O Si O O O O O O O Si O O Si O Si Si O O Si O O O O O O Hf O Hf O O O Hf O O O O O O O Hf O O Hf O O O Hf O Hf Hf Hf Hf O Hf O Hf Hf O Hf O O O O O Hf O O Hf Hf O O Hf Hf O O O O O O O O O Hf Hf O O O Hf O Hf Hf O Ca B O Ca Ca O O O Ca O O O O B B B O", "tags": "010100001110000111011110010011111110011000011100010101100011100111101110222111122111211111221222111121221221211221212112212121111211122211211112111111111111111111", "positions_angstrom": [[4.026, 0.804, 6.216], [8.697, 4.341, 10.522], [7.85, 9.579, 5.369], [4.923, 6.742, 12.266], [6.425, 9.243, 6.127], [7.815, 1.216, 8.583], [9.622, 6.257, 6.045], [5.628, 2.714, 8.863], [4.626, 7.686, 11.013], [2.634, 3.351, 11.648], [0.922, 6.833, 11.921], [0.784, 2.546, 5.524], [5.471, 4.987, 5.576], [0.204, 5.222, 5.344], [9.85, 6.064, 7.663], [5.539, 7.166, 9.748], [6.838, 1.969, 9.688], [1.828, 10.364, 9.895], [6.724, 6.075, 7.637], [6.941, 6.529, 9.178], [9.976, 4.398, 9.528], [3.674, 3.887, 10.456], [0.374, 5.452, 12.554], [9.876, 7.841, 5.698], [8.093, 5.905, 5.535], [7.251, 9.263, 14.785], [2.8, 4.302, 5.464], [1.184, 4.244, 7.537], [9.072, 8.326, 10.416], [5.988, 1.051, 10.773], [0.19, 8.271, 10.021], [2.765, 2.212, 8.844], [8.726, 7.277, 19.307], [4.032, 3.269, 8.938], [7.424, 5.311, 10.172], [3.598, 0.368, 7.749], [8.024, 10.09, 8.493], [1.453, 7.345, 10.485], [9.456, 4.713, 11.954], [4.524, 2.376, 6.059], [1.084, 0.961, 5.828], [5.212, 10.276, 5.743], [9.383, 9.387, 5.939], [0.197, 0.773, 13.644], [0.041, 5.651, 14.093], [3.621, 2.943, 12.87], [1.238, 4.073, 5.925], [2.177, 0.593, 8.538], [4.113, 4.438, 7.716], [5.296, 9.136, 11.492], [6.049, 7.687, 5.728], [1.532, 6.142, 9.379], [2.629, 0.649, 5.347], [8.465, 9.802, 10.028], [5.12, 0.212, 11.871], [6.734, 9.429, 7.729], [9.28, 9.691, 7.544], [1.032, 0.646, 7.415], [7.895, 2.909, 10.536], [2.633, 7.591, 15.392], [3.435, 0.374, 11.917], [10.432, 10.447, 5.246], [4.257, 4.004, 6.159], [8.703, 7.898, 11.889], [8.225, 7.499, 9.263], [1.905, 0.542, 11.367], [0.736, 10.44, 12.31], [0.467, 5.274, 8.557], [6.186, 9.094, 16.007], [10.164, 10.299, 14.861], [3.014, 7.87, 10.629], [6.55, 6.152, 6.042], [5.533, 9.765, 22.942], [7.998, 8.346, 21.599], [2.983, 9.888, 23.055], [4.417, 2.407, 18.796], [9.955, 1.604, 18.656], [0.149, 1.218, 20.916], [3.53, 1.321, 14.261], [0.006, 9.916, 23.098], [9.834, 1.342, 22.745], [9.278, 4.416, 18.331], [0.292, 8.225, 21.092], [4.297, 4.641, 17.833], [9.601, 4.679, 22.612], [9.46, 10.01, 19.694], [4.837, 8.345, 15.439], [1.713, 3.344, 19.183], [7.558, 2.558, 15.494], [1.299, 6.716, 19.33], [3.094, 6.546, 22.983], [8.022, 4.494, 21.428], [5.499, 7.987, 18.88], [0.598, 3.005, 22.892], [8.467, 6.372, 23.073], [6.754, 9.95, 21.372], [1.644, 9.896, 19.37], [8.562, 0.595, 16.808], [7.034, 4.367, 17.498], [5.774, 4.047, 19.007], [5.562, 1.29, 21.136], [8.143, 6.124, 17.752], [4.237, 8.228, 22.493], [1.927, 3.001, 21.366], [0.157, 0.686, 16.844], [2.75, 8.255, 21.079], [1.639, 9.952, 21.449], [6.988, 2.247, 18.837], [4.289, 1.042, 22.746], [2.954, 3.043, 17.562], [3.748, 2.431, 15.813], [9.66, 8.021, 22.65], [0.407, 6.431, 22.954], [5.487, 8.108, 20.89], [2.828, 4.793, 21.138], [10.192, 2.606, 16.269], [5.815, 1.732, 23.754], [5.605, 0.807, 18.413], [10.13, 6.599, 17.305], [8.685, 2.951, 23.454], [6.963, 6.32, 21.556], [0.652, 5.009, 18.562], [8.073, 0.862, 22.024], [0.282, 4.777, 20.935], [4.357, 4.929, 22.647], [8.431, 2.737, 17.401], [3.91, 10.132, 18.614], [3.916, 7.338, 17.987], [5.5, 4.663, 20.978], [3.514, 3.006, 22.816], [5.884, 0.124, 16.514], [2.004, 4.885, 16.94], [2.13, 0.952, 17.634], [5.586, 6.758, 22.93], [2.767, 1.137, 21.224], [1.721, 6.456, 21.385], [8.028, 0.719, 14.936], [6.489, 9.828, 19.364], [6.046, 4.284, 23.434], [0.238, 9.198, 17.18], [3.658, 6.112, 16.534], [6.431, 6.213, 19.237], [10.393, 8.248, 18.907], [6.875, 2.799, 22.514], [7.016, 5.106, 13.806], [5.002, 4.718, 13.052], [2.584, 10.467, 18.547], [1.639, 4.485, 12.18], [7.037, 7.518, 13.15], [9.026, 3.892, 14.286], [3.125, 9.914, 14.864], [9.29, 1.604, 13.469], [6.699, 8.164, 17.244], [0.297, 7.654, 15.409], [5.234, 5.55, 15.316], [1.657, 2.128, 11.23], [7.599, 6.218, 15.745], [5.429, 0.703, 13.381], [3.487, 8.67, 15.208], [9.955, 0.738, 19.696], [6.618, 5.57, 15.049], [1.506, 1.57, 14.141]]}, "structure_after_r2SCAN": {"cell_angstrom": [10.5, 10.5, 29.0], "elements": "Si Si O O Si O Si O Si Si O O O O O O Si O O Si O O Si O O O O O Si O O O O Si O O Si Si O O Si O Si Si O O Si Si O O O O O O Si O O O O O O O Si O O Si O Si Si O O Si O O O O O O Hf O Hf O O O Hf O O O O O O O Hf O O Hf O O O Hf O Hf Hf Hf Hf O Hf O Hf Hf O Hf O O O O O Hf O O Hf Hf O O Hf Hf O O O O O O O O O Hf Hf O O O Hf O Hf Hf O Ca B O Ca Ca O O O Ca O O O O B B B O", "tags": "010100001110000111011110010011111110011000011100010101100011100111101110222111122111211111221222111121221221211221212112212121111211122211211112111111111111111111", "positions_angstrom": [[4.026, 0.804, 6.216], [8.703, 4.284, 10.506], [7.85, 9.579, 5.369], [4.913, 6.616, 12.236], [6.425, 9.243, 6.127], [7.815, 1.216, 8.583], [9.622, 6.257, 6.045], [5.628, 2.714, 8.863], [4.613, 7.565, 10.992], [2.685, 3.175, 11.657], [0.927, 6.691, 11.947], [0.784, 2.546, 5.524], [5.471, 4.987, 5.576], [0.204, 5.222, 5.344], [9.85, 6.064, 7.663], [5.482, 7.027, 9.709], [6.83, 1.944, 9.672], [1.872, 10.255, 9.832], [6.724, 6.075, 7.637], [6.93, 6.482, 9.182], [9.965, 4.375, 9.497], [3.722, 3.794, 10.486], [0.425, 5.27, 12.534], [9.876, 7.841, 5.698], [8.093, 5.905, 5.535], [7.4, 9.022, 14.736], [2.8, 4.302, 5.464], [1.184, 4.244, 7.537], [9.045, 8.302, 10.44], [6.004, 0.954, 10.695], [0.168, 8.201, 10.083], [2.754, 2.212, 8.833], [8.926, 6.841, 19.21], [4.036, 3.254, 8.932], [7.436, 5.264, 10.166], [3.598, 0.368, 7.749], [8.024, 10.09, 8.493], [1.436, 7.28, 10.531], [9.492, 4.594, 11.928], [4.524, 2.376, 6.059], [1.084, 0.961, 5.828], [5.212, 10.276, 5.743], [9.383, 9.387, 5.939], [0.364, 0.524, 13.596], [0.126, 5.382, 14.082], [3.688, 2.748, 12.854], [1.238, 4.073, 5.925], [2.177, 0.593, 8.538], [4.113, 4.438, 7.716], [5.37, 8.986, 11.396], [6.049, 7.687, 5.728], [1.536, 6.114, 9.39], [2.629, 0.649, 5.347], [8.48, 9.785, 10.02], [5.201, 0.051, 11.779], [6.734, 9.429, 7.729], [9.28, 9.691, 7.544], [1.032, 0.646, 7.415], [7.877, 2.869, 10.545], [2.848, 7.246, 15.289], [3.53, 0.209, 11.831], [10.432, 10.447, 5.246], [4.257, 4.004, 6.159], [8.667, 7.882, 11.91], [8.184, 7.483, 9.294], [1.992, 0.367, 11.326], [0.868, 10.19, 12.258], [0.467, 5.274, 8.557], [6.339, 8.808, 15.959], [10.336, 10.014, 14.779], [2.996, 7.804, 10.676], [6.55, 6.152, 6.042], [5.768, 9.285, 22.841], [8.234, 7.866, 21.498], [3.219, 9.408, 22.954], [4.594, 2.046, 18.785], [10.134, 1.17, 18.605], [0.386, 0.757, 20.824], [3.685, 1.018, 14.202], [0.242, 9.436, 22.997], [10.07, 0.862, 22.644], [9.448, 4.009, 18.257], [0.522, 7.74, 20.992], [4.497, 4.243, 17.707], [9.837, 4.199, 22.511], [9.68, 9.551, 19.626], [5.047, 8.081, 15.254], [1.892, 2.896, 19.104], [7.744, 2.217, 15.418], [1.517, 6.252, 19.225], [3.33, 6.066, 22.882], [8.258, 4.014, 21.327], [5.708, 7.568, 18.772], [0.834, 2.525, 22.79], [8.703, 5.892, 22.972], [6.99, 9.47, 21.271], [1.832, 9.425, 19.271], [8.739, 0.229, 16.724], [7.228, 3.958, 17.373], [5.977, 3.668, 18.887], [5.798, 0.81, 21.035], [8.347, 5.707, 17.635], [4.473, 7.748, 22.392], [2.163, 2.521, 21.265], [0.348, 0.304, 16.8], [2.986, 7.775, 20.978], [1.875, 9.472, 21.348], [7.178, 1.874, 18.783], [4.525, 0.562, 22.645], [3.159, 2.64, 17.511], [3.952, 2.054, 15.772], [9.895, 7.541, 22.549], [0.643, 5.951, 22.853], [5.709, 7.639, 20.786], [3.064, 4.313, 21.037], [10.398, 2.213, 16.239], [6.051, 1.252, 23.653], [5.778, 0.423, 18.496], [10.322, 6.199, 17.203], [8.921, 2.471, 23.353], [7.199, 5.84, 21.454], [0.829, 4.556, 18.488], [8.309, 0.382, 21.923], [0.506, 4.325, 20.827], [4.593, 4.449, 22.546], [8.606, 2.336, 17.33], [4.106, 9.711, 18.613], [4.133, 6.947, 17.841], [5.736, 4.247, 20.87], [3.749, 2.526, 22.715], [6.006, -0.228, 16.582], [2.178, 4.448, 16.872], [2.345, 0.522, 17.578], [5.822, 6.278, 22.828], [3.003, 0.657, 21.123], [1.957, 5.976, 21.284], [8.26, 0.41, 14.845], [6.718, 9.375, 19.278], [6.281, 3.804, 23.332], [0.402, 8.807, 17.087], [3.79, 5.701, 16.438], [6.638, 5.788, 19.092], [10.603, 7.801, 18.806], [7.11, 2.319, 22.413], [7.076, 4.87, 13.614], [5.07, 4.53, 12.847], [2.784, 10.029, 18.481], [1.682, 4.322, 12.135], [6.998, 7.36, 13.132], [9.064, 3.673, 14.216], [3.268, 9.583, 14.737], [9.483, 1.37, 13.399], [6.868, 7.779, 17.108], [0.482, 7.335, 15.328], [5.368, 5.24, 15.207], [1.717, 1.952, 11.226], [7.777, 5.766, 15.622], [5.546, 0.485, 13.29], [3.673, 8.343, 15.077], [10.167, 0.283, 19.628], [6.737, 5.244, 14.905], [1.679, 1.292, 14.097]]}, "run_times": ["melt and quench of 2 cells with the learned potential PET-MAD, 64 runs (162 atoms): 2,116 to 6,489 s each on 4 vCPUs (AMD EPYC, Intel Xeon).", "r²SCAN relaxation, 128 runs (162 atoms): 113 to 1,052 s each on 16 vCPUs (AMD EPYC, Intel Xeon).", "HSE06 single point, 4 runs (162 atoms): 430 to 796 s each on 16 vCPUs (AMD EPYC, Intel Xeon)."]}